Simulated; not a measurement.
{"formula": "Ca3Ni2Cu2P4", "space_group": "P-3m1", "property": "relaxed structure and formation energy", "method": {"name": "r²SCAN", "program": "dft", "known_error": "On compounds other than oxides and halides in our tests, it missed measured formation enthalpies by 0.06 eV per atom and volumes by 1.6% on average. Its competing phases and elements may have used any of our builds. Put on one zero, their energies agreed within 0.13 meV per atom in nine of ten, but about one magnetic run in fifty ended in another state."}, "notes": ["A learned potential took the relaxation's first steps, and DFT finished it. No distortion of lower symmetry was looked for, except any that an order of spins or orbitals brings, so the crystal may be unstable against one.", "The hull is built from a list of measured and predicted phases of these elements, in the same method. Most of those were relaxed by a learned potential and then loosely by DFT, which in a few left the potential's cell as it was.", "In our tests the cohesive energies of 22 transition metals missed by 0.4 eV per atom on average, and a compound carries its elements' errors in proportion.", "The states at the Fermi level are averaged over about 0.1 eV.", "A label such as Ca1 counts that element's sites, in the structure's order.", "Our list of phases has no other structure of this formula, so none was compared."], "structure": {"cell": {"a": 3.881, "c": 14.601}, "sites": [["Ca", "1a", 0, 0, 0], ["Ca", "2c", 0, 0, 0.2816], ["Ni", "2d", "1/3", "2/3", 0.4448], ["Cu", "2d", "1/3", "2/3", 0.8577], ["P", "2d", "1/3", "2/3", 0.1383], ["P", "2d", "1/3", "2/3", 0.5935]], "relaxed_in": "r²SCAN", "before_relaxation": {"source": "a calculated one from the Open Quantum Materials Database", "space_group": "P-3m1", "cell": {"a": 3.9, "c": 14.507}, "sites": [["Ca", "1a", 0, 0, 0], ["Ca", "2c", 0, 0, 0.2803], ["Ni", "2d", "1/3", "2/3", 0.4438], ["Cu", "2d", "1/3", "2/3", 0.859], ["P", "2d", "1/3", "2/3", 0.1373], ["P", "2d", "1/3", "2/3", 0.595]]}}, "values": {"formation_energy_eV_per_atom": -0.915, "energy_above_hull_meV_per_atom": 50, "cohesive_energy_eV_per_atom": 4.27, "band_gap_eV": 0.0, "states_at_fermi_level_per_eV_per_atom": 0.32, "unenhanced_sommerfeld_coefficient_mJ_per_K2_per_mol_of_atoms": 0.76, "density_g_per_cm3": 4.26, "volume_Å3_per_atom": 17.32, "magnetic_order": "none", "dimensions_of_bonding": 3, "is_polar": false, "nearest_neighbours_Å": {"Ni–P": 2.17, "Cu–P": 2.24, "Ca–P": 2.89}, "neighbours": {"Ca1": "6 P at 3.02 Å [CaP₆ octahedron, angles 80 to 100°]", "Ca2": "6 P (3 at 2.89 and 3 at 3.06 Å) and 3 Cu at 3.03 Å [CaP₆ octahedron, angles 79 to 98°]", "Ni": "4 P (1 at 2.17 and 3 at 2.31 Å) and 3 Ni at 2.76 Å [NiP₄, with angles of 104 and 114°]", "Cu": "3 P at 2.24 Å [CuP₃ trigonal plane]", "P1": "3 Cu at 2.24 Å and 6 Ca (3 at 3.02 and 3 at 3.06 Å)", "P2": "4 Ni (1 at 2.17 and 3 at 2.31 Å) and 3 Ca at 2.89 Å"}, "shortest_distances_of_other_pairs_Å": {"Ca–Ni": 3.27, "Ca–Ca": 3.88, "Cu–Cu": 3.88}, "lowest_mixture_of_other_formulas": [{"formula": "CaCuP", "space_group": "P6_3/mmc", "share_of_atoms": 0.545, "formation_energy_eV_per_atom": -0.997, "structure_is_from": "the Materials Project"}, {"formula": "CaNi2P2", "space_group": "I4/mmm", "share_of_atoms": 0.455, "formation_energy_eV_per_atom": -0.927, "structure_is_from": "the Materials Project"}], "energy_above_that_mixture_meV_per_atom": 50}, "notes_on_the_results": {"notes": ["Through its 6 P, Ca1 shares faces with 2 Ca, edges with 6 Ca and 6 Cu, and corners with 12 Ca (Ca–P–Ca 137°) and 6 Cu. Through its 6 P, Ca2 shares a face with 1 Ca, edges with 6 Ca, 3 Ni and 3 Cu, and corners with 6 Ca (Ca–P–Ca 137°), 6 Ni and 3 Cu. Through its 4 P, Ni shares edges with 3 Ca and 3 Ni, and corners with 6 Ca and 6 Ni (Ni–P–Ni 114°). Through its 3 P, Cu shares edges with 6 Ca, and corners with 6 Ca and 6 Cu (Cu–P–Cu 120°).", "The formation energy is relative to fcc Ca, ferromagnetic fcc Ni, fcc Cu and black P (measured enthalpies usually start from red P or else from white P, which lies higher).", "No lower state came from starting with parallel or opposed spins."]}, "run_times": {"relaxation_and_ground_state": ["The learned potential PET-OMat, first guess at the structure, which DFT may not use (11 atoms): 11 s on 4 vCPUs (AMD EPYC).", "r²SCAN single point, 9 runs (11 atoms): from 9 s (225 k-points, light settings) to 23 s (225 k-points, spin-polarised, light settings) on 4 vCPUs (AMD EPYC), summing to 2.2 min.", "r²SCAN single point, 3 runs (22 atoms, spin-polarised, light settings): from 16 s to 37 s (both of those: 144 k-points) on 16 vCPUs (AMD EPYC), summing to 87 s.", "r²SCAN relaxation (11 atoms, 225 k-points, 4 steps): 8 s on 16 vCPUs (AMD EPYC).", "r²SCAN single point with band energies (11 atoms, 300 k-points, bands at 178 k-points): 9 s on 16 vCPUs (AMD EPYC).", "Together these used 37 vCPU-minutes."]}}